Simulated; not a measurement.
{"material": "amorphous SiO₂/largely crystalline HfO₂ with an oxide layer of 75% Li and 25% Ca", "family": "dipole layers between amorphous silica and largely crystalline hafnia", "design": {"dopant": "Li", "codopant": "Ca", "share": 25}, "added_cations_1e14_per_cm2": {"Ca": 1.81, "Li": 5.44}, "method": "Learned potentials made this structure. NEP89 quenched the two films, and PET-MAD relaxed them, and then, with every mass set to 25 u, melted the middle of the stack at 5000 K, held it at 3200 K for 4.5 ps, cooled it to 1400 K in 9 ps and then to 100 K, and relaxed it. r²SCAN at 500 eV (PAW, Γ point, dipole correction) then relaxed it for up to 12 steps, towards 0.12 eV/Å. Atoms tagged 0 stayed where the potentials put them, and those tagged 2 moved as one body. The undoped stacks' and crystalline oxides' values were calculated beforehand in the DFT code, with the same PAW files. A threshold shift is the vacuum step of a blank, which is the same stack with a layer of HfO₂, less this stack's.", "check_against_measurements": "This method missed its check: for six elements, differences between mean shifts were 0.32 V off, where 0.25 was allowed and predicting no change gives 0.44. That supports a large change's direction, and not its size. The other quantities are unchecked. No measured shift was compared for Ca. No measured shift was compared for Li.", "limits": "There is no silicon channel, gate metal or fixed charge, and the layer was put at the interface by hand. The potentials have no explicit long-range electrostatics. PET-MAD's energies favour large dipoles more than r²SCAN's do, so it probably exaggerates differences between layers. The slab's free faces can set its gap. The melt's height is fixed by an assumed volume for each oxide, which the added thickness mostly repeats.", "note": "This is one small glass. Its step scatters from glass to glass by 0.6 to 1.2 V, depending on the layer, so only the mean of many is a prediction. A state's shares are as the DFT code divides it among the atoms, and another division would give other shares.", "zero_of_the_shifts": "The blank only adds HfO₂ to HfO₂, which should shift nothing, yet its vacuum step lies 0.26 ± 0.05 V from that of the stack with no layer, for an unknown cause. So the zero of these shifts is unsure by about that much, and those from the blank were mostly more negative than the measured ones.", "threshold_shift_of_all_cells_V": {"mean": -0.872, "standard_error": 0.086, "cells": 127, "mean_from_the_stack_with_no_layer": -0.613}, "r2SCAN": {"vacuum_step_hafnia_less_silica_eV": -0.262, "slab_gap_eV": 3.084, "highest_filled_state_shares": {"Si": 0.04, "O": 0.95, "Hf": 0.0, "Ca": 0.01, "Li": 0.0}, "lowest_empty_state_shares": {"Si": 0.0, "O": 0.43, "Hf": 0.56, "Ca": 0.0, "Li": 0.0}, "threshold_shift_V": -0.135, "largest_force_left_eV_per_angstrom": 0.095, "dopants": {"Ca": {"effective_coordination_number": 4.55, "oxygen_bond_angstrom": 2.317, "share_of_its_oxygens_on_Si": 0.7, "share_of_its_oxygens_on_Hf": 0.4}, "Li": {"effective_coordination_number": 3.28, "oxygen_bond_angstrom": 1.93, "share_of_its_oxygens_on_Si": 0.81, "share_of_its_oxygens_on_Hf": 0.52}}, "Si_O_Si_bridges": 38, "oxygens_on_one_Si": 20, "O_O_bonds": 0}, "structure_from_the_learned_potentials": {"cell_angstrom": [10.5, 10.5, 29.0], "elements": "Si O O Si Si Si Si O O Si Si O Si O O O O O O Si O O Si O O O O Si O Si O Si O O O O O O Si O O O Si O Si O Si Si O Si O Si Si O O Si O O O O O O O Si O Si O O O O O O O O O O Hf O O O O O O Hf Hf O Hf Hf Hf Hf O Hf O O Hf Hf Hf O O O O O O Hf Hf O O O O O O O Hf O O Hf O O O O O Hf O Hf O O O O O O O Hf O Hf O Hf Hf O O O Hf O Hf Hf Ca O Li O O O Li Li Ca Li Li O Li", "tags": "1110011111001010100011011001101010001010101110000111001010011011011101011112112112111111121112112111212211211121221112212111221212211211211122111111111111111", "positions_angstrom": [[6.363, 2.167, 12.203], [3.545, 4.451, 10.984], [0.008, 0.872, 12.584], [3.596, 3.694, 6.812], [5.059, 10.08, 8.631], [8.832, 6.688, 13.092], [3.861, 8.627, 11.019], [8.656, 9.878, 11.932], [5.178, 3.108, 12.787], [1.836, 8.618, 13.022], [6.963, 6.134, 8.399], [6.933, 4.547, 8.689], [10.204, 10.187, 11.501], [4.485, 0.013, 5.421], [9.687, 6.353, 11.779], [4.47, 0.942, 7.935], [1.891, 4.791, 16.678], [0.477, 1.61, 8.078], [4.698, 9.013, 7.484], [1.615, 8.083, 7.27], [5.354, 8.183, 11.631], [10.403, 5.974, 9.503], [4.222, 6.594, 6.764], [8.878, 4.069, 10.417], [6.626, 2.777, 10.737], [10.227, 4.294, 7.421], [6.672, 10.283, 8.798], [0.708, 3.985, 15.815], [3.995, 5.084, 13.648], [5.058, 1.201, 6.418], [4.964, 0.727, 14.932], [3.952, 9.093, 6.02], [10.12, 0.017, 9.932], [4.401, 7.62, 5.484], [2.312, 8.982, 6.061], [0.42, 6.954, 7.198], [0.751, 4.38, 11.679], [8.428, 6.353, 7.696], [3.045, 3.442, 9.743], [5.656, 6.439, 7.507], [0.77, 8.969, 11.783], [4.059, 3.789, 8.359], [3.573, 1.427, 15.428], [2.976, 2.035, 10.444], [7.616, 3.426, 9.645], [4.502, 2.638, 5.967], [7.608, 0.792, 7.899], [0.862, 3.185, 7.896], [8.03, 2.126, 8.77], [6.38, 6.916, 11.373], [5.99, 0.572, 12.094], [10.107, 5.048, 10.861], [9.959, 5.845, 7.937], [2.048, 3.235, 6.795], [9.501, 7.806, 14.03], [10.395, 0.1, 8.332], [6.887, 6.986, 9.816], [1.39, 3.783, 9.322], [3.802, 5.15, 6.163], [4.37, 9.799, 10.024], [3.029, 0.682, 16.822], [8.996, 0.065, 7.47], [8.476, 5.249, 13.809], [4.556, 4.574, 12.251], [0.916, 9.347, 8.071], [8.256, 4.982, 15.393], [2.615, 1.43, 14.178], [5.793, 5.468, 11.673], [6.688, 1.162, 6.583], [2.039, 7.089, 13.322], [2.917, 7.122, 7.679], [0.35, 7.11, 16.659], [1.24, 1.134, 18.997], [1.46, 3.757, 19.036], [3.758, 2.55, 19.391], [6.696, 0.418, 23.579], [5.25, 9.831, 13.572], [9.641, 4.493, 16.155], [8.626, 6.194, 21.939], [7.093, 3.973, 15.905], [7.984, 6.483, 15.955], [9.89, 4.154, 21.198], [5.583, 6.834, 17.034], [6.632, 8.172, 16.024], [9.109, 6.837, 17.762], [0.76, 2.463, 16.56], [9.924, 0.995, 17.363], [5.757, 5.906, 18.777], [0.145, 2.565, 20.185], [5.223, 5.994, 22.448], [9.187, 7.715, 19.75], [5.55, 2.42, 20.45], [9.789, 0.277, 15.245], [3.536, 9.585, 22.407], [2.491, 9.579, 18.103], [10.289, 6.082, 20.705], [7.562, 7.772, 21.233], [5.94, 3.958, 18.955], [8.062, 1.468, 16.792], [3.874, 2.874, 16.145], [6.608, 4.995, 23.422], [7.65, 2.169, 13.206], [0.328, 7.695, 21.703], [5.456, 10.036, 22.388], [1.947, 6.409, 18.084], [6.661, 8.456, 19.566], [7.37, 2.86, 21.489], [6.139, 6.272, 20.72], [2.89, 7.89, 17.07], [1.906, 8.059, 19.485], [1.948, 2.657, 21.324], [0.644, 9.798, 17.244], [2.7, 0.729, 21.151], [6.021, 8.065, 22.559], [1.019, 3.933, 14.287], [7.537, 3.225, 17.832], [3.563, 10.28, 19.632], [6.341, 0.45, 20.771], [4.582, 4.281, 21.425], [7.452, 7.305, 12.498], [3.469, 6.725, 22.951], [2.883, 4.222, 20.457], [3.668, 5.59, 18.915], [8.587, 0.495, 13.648], [8.504, 9.451, 21.85], [9.848, 0.986, 21.294], [7.131, 9.824, 14.419], [8.86, 2.581, 23.528], [0.083, 5.856, 18.753], [1.796, 5.82, 20.916], [4.416, 1.471, 21.975], [7.064, 10.247, 18.786], [8.593, 8.658, 16.859], [8.138, 1.11, 22.409], [7.81, 5.42, 18.375], [10.123, 9.484, 20.625], [8.262, 4.237, 22.624], [9.322, 2.669, 18.658], [9.089, 10.379, 18.984], [6.444, 1.691, 18.709], [2.419, 7.853, 21.706], [1.414, 9.784, 21.455], [2.544, 2.602, 17.758], [10.364, 8.731, 15.616], [1.763, 2.529, 12.376], [5.131, 8.166, 14.621], [7.076, 10.016, 10.846], [3.315, 9.338, 12.475], [2.874, 7.578, 10.491], [6.107, 9.718, 17.135], [6.526, 0.687, 16.022], [5.043, 3.811, 14.859], [3.468, 6.685, 15.08], [0.998, 0.67, 14.404], [1.518, 5.312, 13.108], [1.428, 9.342, 14.399], [1.106, 7.286, 10.579]]}, "structure_after_r2SCAN": {"cell_angstrom": [10.5, 10.5, 29.0], "elements": "Si O O Si Si Si Si O O Si Si O Si O O O O O O Si O O Si O O O O Si O Si O Si O O O O O O Si O O O Si O Si O Si Si O Si O Si Si O O Si O O O O O O O Si O Si O O O O O O O O O O Hf O O O O O O Hf Hf O Hf Hf Hf Hf O Hf O O Hf Hf Hf O O O O O O Hf Hf O O O O O O O Hf O O Hf O O O O O Hf O Hf O O O O O O O Hf O Hf O Hf Hf O O O Hf O Hf Hf Ca O Li O O O Li Li Ca Li Li O Li", "tags": "1110011111001010100011011001101010001010101110000111001010011011011101011112112112111111121112112111212211211121221112212111221212211211211122111111111111111", "positions_angstrom": [[6.194, 2.177, 12.137], [3.477, 4.539, 10.927], [-0.201, 0.899, 12.546], [3.596, 3.694, 6.812], [5.059, 10.08, 8.631], [8.59, 6.729, 13.038], [3.645, 8.64, 10.929], [8.469, 9.894, 11.862], [4.999, 3.094, 12.722], [1.647, 8.65, 13.008], [6.963, 6.134, 8.399], [6.933, 4.547, 8.689], [10.027, 10.198, 11.482], [4.485, 0.013, 5.421], [9.462, 6.376, 11.738], [4.47, 0.942, 7.935], [1.514, 4.796, 16.604], [0.477, 1.61, 8.078], [4.698, 9.013, 7.484], [1.615, 8.083, 7.27], [5.047, 8.025, 11.564], [10.322, 5.977, 9.51], [4.222, 6.594, 6.764], [8.818, 4.024, 10.451], [6.512, 2.762, 10.674], [10.227, 4.294, 7.421], [6.672, 10.283, 8.798], [0.321, 4.022, 15.731], [3.873, 5.106, 13.616], [5.058, 1.201, 6.418], [4.637, 0.772, 14.869], [3.952, 9.093, 6.02], [10.057, 0.027, 9.915], [4.401, 7.62, 5.484], [2.312, 8.982, 6.061], [0.42, 6.954, 7.198], [0.687, 4.496, 11.644], [8.428, 6.353, 7.696], [3.035, 3.465, 9.737], [5.656, 6.439, 7.507], [0.552, 8.964, 11.797], [4.059, 3.789, 8.359], [3.25, 1.481, 15.374], [2.977, 2.073, 10.471], [7.566, 3.409, 9.643], [4.502, 2.638, 5.967], [7.608, 0.792, 7.899], [0.862, 3.185, 7.896], [8.03, 2.126, 8.77], [6.205, 6.898, 11.33], [5.835, 0.578, 12.04], [9.981, 5.084, 10.868], [9.959, 5.845, 7.937], [2.048, 3.235, 6.795], [9.281, 7.823, 13.982], [10.395, 0.1, 8.332], [6.814, 6.982, 9.81], [1.39, 3.783, 9.322], [3.802, 5.15, 6.163], [4.353, 9.79, 10.015], [2.643, 0.726, 16.731], [8.996, 0.065, 7.47], [8.181, 5.286, 13.713], [4.445, 4.59, 12.225], [0.916, 9.347, 8.071], [7.893, 5.028, 15.284], [2.317, 1.509, 14.106], [5.747, 5.411, 11.669], [6.688, 1.162, 6.583], [1.893, 7.129, 13.314], [2.917, 7.122, 7.679], [-0.009, 7.115, 16.587], [0.805, 1.251, 18.892], [1.041, 3.851, 18.938], [3.333, 2.636, 19.303], [6.257, 0.501, 23.478], [4.96, 9.91, 13.5], [9.261, 4.548, 16.08], [8.187, 6.277, 21.838], [6.711, 4.028, 15.773], [7.611, 6.529, 15.83], [9.451, 4.237, 21.097], [5.208, 6.904, 16.911], [6.319, 8.235, 15.92], [8.723, 6.884, 17.662], [0.359, 2.506, 16.463], [9.548, 1.037, 17.29], [5.34, 5.962, 18.668], [-0.287, 2.653, 20.09], [4.784, 6.077, 22.348], [8.76, 7.787, 19.647], [5.119, 2.503, 20.342], [9.506, 0.294, 15.188], [3.097, 9.668, 22.306], [2.152, 9.606, 18.004], [9.85, 6.16, 20.621], [7.123, 7.855, 21.132], [5.547, 4.026, 18.86], [7.707, 1.538, 16.674], [3.548, 2.918, 16.1], [6.169, 5.078, 23.322], [7.465, 2.202, 13.158], [-0.111, 7.778, 21.602], [5.017, 10.12, 22.288], [1.544, 6.436, 17.996], [6.227, 8.547, 19.475], [6.931, 2.944, 21.388], [5.69, 6.36, 20.604], [2.502, 7.915, 16.968], [1.638, 8.085, 19.421], [1.509, 2.74, 21.223], [0.286, 9.814, 17.245], [2.261, 0.812, 21.05], [5.582, 8.148, 22.458], [0.648, 3.983, 14.207], [7.141, 3.282, 17.722], [3.155, 10.386, 19.537], [5.902, 0.533, 20.671], [4.143, 4.364, 21.325], [7.234, 7.404, 12.453], [3.03, 6.808, 22.85], [2.446, 4.304, 20.376], [3.273, 5.609, 18.794], [8.335, 0.503, 13.581], [8.066, 9.534, 21.749], [9.41, 1.069, 21.193], [6.848, 9.88, 14.36], [8.422, 2.664, 23.427], [-0.319, 5.931, 18.681], [1.358, 5.903, 20.816], [3.977, 1.554, 21.874], [6.643, 10.331, 18.701], [8.282, 8.694, 16.737], [7.699, 1.193, 22.309], [7.408, 5.479, 18.256], [9.678, 9.571, 20.543], [7.823, 4.32, 22.523], [8.905, 2.742, 18.56], [8.658, 10.448, 18.89], [6.038, 1.766, 18.597], [1.98, 7.936, 21.606], [0.976, 9.867, 21.354], [2.135, 2.682, 17.674], [10.112, 8.763, 15.562], [1.541, 2.562, 12.284], [4.847, 8.236, 14.509], [6.922, 10.003, 10.811], [3.098, 9.376, 12.387], [2.571, 7.738, 10.315], [5.764, 9.778, 17.023], [6.226, 0.711, 15.896], [4.836, 3.808, 14.835], [3.313, 6.691, 15.088], [0.716, 0.723, 14.341], [1.318, 5.366, 13.132], [1.203, 9.387, 14.37], [0.858, 7.349, 10.578]]}, "run_times": ["melt and quench of 2 cells with the learned potential PET-MAD, 64 runs (157 atoms): 1,968 to 5,883 s each on 4 vCPUs (AMD EPYC, Intel Xeon).", "r²SCAN relaxation, 127 runs (157 atoms): 94 to 970 s each on 16 vCPUs (AMD EPYC, Intel Xeon).", "HSE06 single point, 4 runs (157 atoms): 369 to 795 s each on 16 vCPUs (AMD EPYC, Intel Xeon)."]}